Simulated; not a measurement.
{"formula": "CaMgTe2", "space_group": "R-3m", "property": "phonon spectrum", "method": {"name": "harmonic phonons by finite displacements in r²SCAN+rVV10", "program": "The DFT code for the forces and phonopy 4.13 for the interpolation, with our own scripts for the force constants and sums", "known_error": "In our tests of r²SCAN on insulators without moments, the highest optical frequency at Γ, without any longitudinal shift, was typically 1.3% from the measured one (91 crystals) and the entropy at 298 K 1.2% (62), with nine in ten within about 6 and 4%, but one soft polar mode was 30% too low."}, "notes": ["The force constants are from frozen waves at 8 distinct wavevectors, on a superlattice that is at least 17 Å across.", "The LO–TO splitting is from Born charges and ε∞ found by perturbation theory with r²SCAN.", "The optical frequencies at Γ are without the shift of the longitudinal modes.", "The sums over the modes are given whether or not the crystal survives to each temperature, and leave out anharmonicity and thermal expansion.", "An instability between the calculated wavevectors could be missed, as could a weak one to a uniform strain.", "The Debye temperature is that of a Debye spectrum with the same mean frequency, and can lie far from the usual one, which rests on the sound waves.", "The dispersion's lines are in the reciprocal axes of the conventional cell, and run from Γ up to the wave that doubles the primitive cell. A point with * is interpolated, which is least sure for the lowest branches, and can make a real mode imaginary. At ζ = 0 the longitudinal modes have their shift for that direction.", "Wavevectors q are in the reciprocal axes of the conventional cell.", "The values leave out spin–orbit coupling.", "The remaining notes are on the crystal's structure and ground state.", "The gap in r²SCAN+rVV10 is typically 20 to 30% too narrow, by our tests.", "With spin–orbit coupling a gap in r²SCAN+rVV10 is usually too narrow, so it needn't be nearer the real one than the gap without."], "structure": {"cell": {"a": 4.335, "c": 21.322}, "sites": [["Ca", "3a", 0, 0, 0], ["Mg", "3b", 0, 0, 0.5], ["Te", "6c", 0, 0, 0.2436]], "relaxed_in": "r²SCAN+rVV10", "starting_structure": "a calculated one from the Alexandria database"}, "values": {"has_imaginary_modes": false, "highest_frequency_cm-1": 258, "optical_frequencies_at_gamma_cm-1": [83, 83, 124, 147, 147, 160, 162, 162, 250], "highest_longitudinal_frequency_at_gamma_cm-1": 258, "frequencies_at_zone_boundary_cm-1": {"q = (0, 0, 3/2)": [52, 52, 61, 61, 85, 92, 155, 155, 158, 158, 233, 256], "q = (0, 1/2, 1)": [57, 57, 83, 83, 85, 122, 145, 149, 167, 168, 178, 253], "q = (1/2, 0, 1/2)": [63, 79, 85, 89, 95, 105, 155, 158, 160, 171, 194, 210]}, "dispersion_cm-1": {"(ζ, 0, 0)": {"ζ = 0": [0, 0, 0, 83, 83, 124, 147, 147, 160, 162, 244, 250], "ζ = 3/8*": [60, 77, 77, 83, 98, 105, 149, 158, 160, 174, 183, 234], "ζ = 3/4": [48, 48, 70, 84, 104, 115, 145, 163, 166, 171, 190, 213], "ζ = 9/8*": [43, 50, 66, 75, 78, 107, 152, 152, 157, 169, 225, 241], "ζ = 3/2": [57, 57, 83, 83, 85, 122, 145, 149, 167, 168, 178, 253]}, "(ζ, ζ, 0)": {"ζ = 0": [0, 0, 0, 83, 83, 124, 147, 147, 160, 162, 244, 250], "ζ = 1/6*": [53, 66, 81, 84, 92, 106, 146, 160, 169, 171, 190, 233], "ζ = 1/4": [71, 74, 81, 85, 101, 114, 143, 167, 171, 174, 174, 214], "ζ = 1/3*": [74, 81, 81, 90, 103, 110, 147, 161, 170, 173, 193, 194], "ζ = 1/2": [57, 57, 83, 83, 85, 122, 145, 149, 167, 168, 178, 253]}, "(0, 0, ζ)": {"ζ = 0": [0, 0, 0, 83, 83, 124, 147, 147, 162, 162, 233, 258], "ζ = 3/8*": [16, 16, 25, 81, 81, 121, 148, 148, 162, 162, 233, 257], "ζ = 3/4*": [31, 31, 49, 75, 75, 114, 150, 150, 161, 161, 233, 257], "ζ = 9/8*": [44, 44, 67, 67, 70, 104, 153, 153, 159, 159, 233, 257], "ζ = 3/2": [52, 52, 61, 61, 85, 92, 155, 155, 158, 158, 233, 256]}}, "density_of_states": {"bin_width_cm-1": 20, "percent_of_modes": [0, 1, 6, 16, 15, 11, 0, 15, 21, 5, 4, 4, 2]}, "mean_frequency_cm-1": 129, "mean_frequency_by_element_cm-1": {"Ca": 161, "Mg": 168, "Te": 93}, "debye_temperature_of_the_mean_frequency_K": 247, "widest_gap_cm-1": 19, "branch_groups": [{"branches": 6, "range_cm-1": [0, 124], "kinetic_energy_percent": {"Te": 87}}, {"branches": 6, "range_cm-1": [143, 258], "kinetic_energy_percent": {"Mg": 45, "Ca": 43, "Te": 13}}], "zero_point_energy_meV_per_atom": 23.9, "vibrational_free_energy_meV_per_atom": {"50 K": 23, "100 K": 18, "200 K": -7, "298 K": -43, "600 K": -197, "1000 K": -460}, "vibrational_entropy_J_per_K_mol_atoms": {"50 K": 5.5, "100 K": 15.6, "200 K": 30.3, "298 K": 39.7, "600 K": 56.8, "1000 K": 69.4}, "isochoric_heat_capacity_J_per_K_mol_atoms": {"50 K": 10.3, "100 K": 18.6, "200 K": 23.0, "298 K": 24.0, "600 K": 24.7, "1000 K": 24.9}, "isochoric_specific_heat_at_298_K_J_per_g_K": 0.301, "mean_on_site_force_constant_N_per_m": {"Ca": 66, "Mg": 43, "Te": 74}, "rms_displacement_along_one_axis_at_298_K_Å": {"Ca": 0.11, "Mg": 0.127, "Te": 0.1}, "rms_displacement_along_one_axis_at_0_K_Å": {"Ca": 0.055, "Mg": 0.068, "Te": 0.04}, "rms_displacement_by_axis_at_298_K_Å": {"Ca": {"c": 0.112, "perpendicular to c": 0.109}, "Mg": {"c": 0.129, "perpendicular to c": 0.126}, "Te": {"c": 0.099, "perpendicular to c": 0.101}}}, "ground_state": {"method": "r²SCAN+rVV10", "program": "dft", "energy_above_hull_meV_per_atom": 34, "magnetic_order": "none"}, "notes_on_the_results": {"notes": ["The zone's boundary is listed only where a wave doubles the cell. The softest mode there has 84% of its kinetic energy on Te and 16% on Ca, and moves the atoms mostly perpendicular to c. Ca moves furthest."]}, "run_times": {"this_property": ["r²SCAN+rVV10 single point, 7 runs (4 atoms, 256 k-points): 7 to 44 s each on 4 vCPUs (Intel Xeon), summing to 2.7 min.", "r²SCAN+rVV10 single point, 27 runs: from 7 s (8 atoms, 128 k-points) to 2.5 min (16 atoms, 64 k-points) on 16 vCPUs (Intel Xeon), summing to 13 min.", "r²SCAN DFPT permittivity and Born charges with their ground state (4 atoms, 108 k-points, 256-point k-mesh for the density and further k-points of its own for the field's response): 75 s on 4 vCPUs (Intel Xeon).", "phonopy, phonon spectrum and thermal properties from given force constants (4 atoms): 2 s on 4 vCPUs (AMD EPYC).", "phonopy, phonon density of states from given force constants (4 atoms): 2 s on 4 vCPUs (AMD EPYC).", "phonopy, phonon dispersion from given force constants (4 atoms): 1 s on 4 vCPUs (AMD EPYC).", "Together these used 3.8 vCPU-hours."]}}